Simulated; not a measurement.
{"formula": "La4Ni2Rh", "space_group": "Fdd2", "property": "plasma frequency and Fermi velocity", "method": {"name": "r²SCAN", "program": "The DFT code and BoltzTraP2 26.3.1", "known_error": "In our tests on 28 metals, its plasma frequencies missed the measured ones by 13% in the median and were mostly too high, most of all in the magnets Fe and FeSn, at 1.7 and 2.6 times the measured."}, "notes": ["BoltzTraP2 interpolated the bands from 729 irreducible k-points. The sums over the Fermi surface are at 300 K, without spin–orbit coupling. The plasma frequency is Drude's, unscreened. All electrons are taken to have one mean free path λ, which isn't calculated. Correlations that make electrons heavier are left out."], "values": {"plasma_frequency_eV": 2.08, "rms_fermi_velocity_1e5_m_per_s": 2.11, "resistivity_times_mean_free_path_1e-16_ohm_m2": 27.0, "lowest_plasma_frequency_eV": 1.95, "highest_plasma_frequency_eV": 2.27, "resistivity_times_mean_free_path_along_best_axis_1e-16_ohm_m2": 22.8, "resistivity_times_mean_free_path_along_worst_axis_1e-16_ohm_m2": 31.7}, "structure": {"cell": {"a": 12.398, "b": 12.894, "c": 8.902}, "sites": [["La", "16b", 0.0657, 0.1274, 0], ["La", "16b", 0.1199, 0.4196, 0.8575], ["Ni", "16b", 0.0668, 0.1924, 0.3033], ["Rh", "8a", 0, 0, 0.686]], "relaxed_in": "r²SCAN", "starting_structure": "a calculated one from the Alexandria database"}, "ground_state": {"method": "r²SCAN", "program": "dft", "energy_above_hull_meV_per_atom": 29, "magnetic_order": "none"}, "notes_on_the_results": {"notes": ["The plasma frequency is 2.27 eV along b, 2.02 along c and 1.95 along a, with a root mean square of 2.08. On their own k-mesh, these sums have 0.95 states per eV and atom at the Fermi level.", "The resistivity times λ is 22.8 × 10⁻¹⁶ Ω m² along b, 28.0 along c and 31.7 along a, with a harmonic mean of 27.0."]}, "run_times": {"this_property": ["r²SCAN single point with band energies, 7 runs (14 atoms, 5×5×5 k-mesh): from 20 s (bands at 111 k-points) to 1.7 min (bands at 729 k-points) on 16 vCPUs (AMD EPYC), summing to 6.4 min.", "BoltzTraP2, band interpolation and Boltzmann transport, 4 runs (14 atoms, 8 bands): from 3 s (280 irreducible k-points) to 5 s (729 irreducible k-points) on 4 vCPUs (AMD EPYC), summing to 16 s.", "Together these used 1.7 vCPU-hours."]}}